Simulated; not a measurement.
{"what": "Modifying a surface, as before an etch: N replaced by 3 Br, on bare AlN(10-10)", "coverage": "3 exchanges in the cell, which is 3.2 per nm², or 1/2 for each (1×1) cell of the unreconstructed face", "series": "The coverage changes, through 1, 2, 3 and 4 in the cell.", "method": "Plane-wave PAW DFT in our DFT code, with a smooth cutoff centred on 570 eV, a Γ-centred 2×2 mesh, a dipole correction, and Gaussian smearing of 0.02 eV, extrapolated to zero. Slabs and gases were relaxed in r²SCAN+rVV10. RPBE, rev-vdW-DF2 and HSE06 are single points on the r²SCAN+rVV10 structures and lattice, and of those only rev-vdW-DF2 has dispersion. The cell keeps the untreated lattice, so a modified layer can be strained. Energies have no zero-point, thermal or spin–orbit terms, and none is a barrier. Each slab's energy had a search for lower electronic states, spin-polarised ones included (a lighter one in HSE06). Each gas is the lowest of a few shapes, in each functional's own lowest spin, which needn't be the measured ground state.", "starting_surface": "Al₄₈N₄₈, over 92.6 Å². The slab was cut from the bulk crystal, with 4 bilayers and a bare, relaxed back. The lowest 2 are held.", "search": "Basin hopping with short anneals, on the learned potentials PET-MAD-XS and PET-MAD-S (1.6), which have no spin, tried 11,701 structures, with the added atoms on the surface, in its bonds and beneath it. From the lowest, 200 more were tried on another learned potential. The lowest structures on like materials and with other added elements were also tried here, first on a learned potential. The surface's own atoms could move, but none was added or lost beyond the exchange, which fixes only the net composition. A structure didn't count if a molecule had come off, if two like added atoms had bonded, if one lay among the held atoms, or if it stood over 6 Å above the starting top. DFT calculated 19 of them and relaxed 4, with PET-MAD-S choosing the optimiser's steps. The lowest in this cell needn't be the real surface's form, nor one that it can reach.", "known_errors": "This surface's values haven't been checked against measurements. On elemental metals, r²SCAN+rVV10 overbound 14 measured adatoms by a mean 12% of their bonds (0.41 eV), and RPBE erred by 5%. Against nine measured enthalpies of reactions among main-group gases, the bare electronic energies were off by a mean 2% (0.16 eV) in r²SCAN+rVV10, 8% in RPBE, 5% in rev-vdW-DF2 and 2% in HSE06. Against four of tungsten's fluorides, which also lack spin–orbit coupling, r²SCAN+rVV10 overbound by a mean 7% (0.9 eV). Removal energies haven't been checked against measurements, and aren't etch rates. They can jump by several eV between coverages, with how well the hole heals. Of about 1,600 whose remaining atoms another calculation also reached, a fifth were over 10% lower with the rest in its lowest known form. RPBE's removal energies can be far below the others'. In one test each on Si, TiN and HfO₂, relaxing the slabs in RPBE at its own volume raised them by 1, 5 and 19% (up to 0.65 eV), which closed under a fifth of that difference. A second search, twice as hard and from another seed, ended over 0.05 eV a cell above or below the first in 3 of 78 plain overlayers, and in 33 of 76 rebuilt layers. Those 33 differed by a median 3% of the mean reaction energy (0.04 eV), and four by over 10%. On the same structures and one k-point, VASP differed from our DFT code by a mean 0.7% in both 173 reaction energies (0.01 eV) and 100 removal energies (0.03 eV). Lower structures can still have been missed. A rebuilt layer's shift of levels depends on the structure that its search ended in, which all the methods share. In 76 such layers a second search moved it by a mean 22% (0.24 eV) in r²SCAN+rVV10, and by up to 2 eV, with a change of sign. It moved 78 plain overlayers' shifts by a mean 4%, and seven of those by 0.05 to 0.5 eV.", "lowest_structure_in_r²SCAN+rVV10": "Back bonds broken in the cell, besides those of the atoms that were exchanged: 1. Added atoms that lie beneath a neighbour: 1. Atoms other than H, N, O, S and halogens that lie over 1.2 Å from the starting places that they best match: 1 Al (up to 5.6 Å; 1 lifted by over 1.5 Å, and at most 2.8). New bonds among the surface's own atoms: 3 Al–N.", "reaction_energies_eV (negative is downhill)": [{"reaction": "N(surface) + 3 HBr(g) → 3 Br(surface) + NH₃(g)", "mean_from_the_starting_surface": {"r²SCAN+rVV10": -3.93, "RPBE": -2.62, "rev-vdW-DF2": -3.56, "HSE06": -3.36}, "methods_on_its_sign": "they agree", "mean_from_2_to_3_in_the_cell": {"r²SCAN+rVV10": -1.94, "RPBE": -0.72, "rev-vdW-DF2": -1.7, "HSE06": -1.36}}, {"reaction": "N(surface) + 3/2 Br₂(g) → 3 Br(surface) + 1/2 N₂(g)", "mean_from_the_starting_surface": {"r²SCAN+rVV10": -4.51, "RPBE": -3.24, "rev-vdW-DF2": -4.05, "HSE06": -3.88}, "methods_on_its_sign": "they agree"}], "taking_off_an_atom": {"about": "The energy to take one atom of the surface into the gas, alone or with ligands from within 5 Å. PET-MAD-S ranked up to 12 unlike atoms that have enough within that reach, mostly with only their own and the nearest others, and DFT relaxed what the easiest of those left behind. That had no further search, so each value is an upper bound on its reaction's energy in this cell. A lone atom was taken from a modified site. Bonds and moves are net changes, since a like atom can drop into the hole. Only these products were tried.", "from_this_surface": [{"leaves_as": "AlBr₃(g)", "its_unpaired_electrons_in_r²SCAN+rVV10": 0, "energy_eV": {"r²SCAN+rVV10": 2.92, "RPBE": 0.95, "rev-vdW-DF2": 2.63, "HSE06": 1.97}, "methods_on_the_sign": "they agree", "bonds_cut": {"Al–N": 1, "Al–Br": 3}, "net_bonds_gained_by_the_rest": {"Al–Br": 2}, "its_ligands": "It had 3 of its 3 ligands, but by the net change it left 1 of those behind, and took 1 from other atoms.", "atoms_tried": 9, "largest_move_of_the_rest_Å": 1.5}]}, "the_modified_layer": {"about": "All in r²SCAN+rVV10, as means over each group. For the surface's own atoms, two numbers are the values before and after the modification. Bonds are judged by distance. A back bond joins two of the starting surface's atoms, other than H and terminal groups, and counts as broken once it's 25% longer or another atom has gone into it. ICOHP (more negative for a stronger covalent bond, and not a bond energy) and the bond order ICOBI come from our DFT code's own, still provisional projection, and compare only between bonds of the same elements. Bader's charges are left out where their basins are in doubt. Löwdin's depend on the projection, and show only trends.", "added_atoms": [{"atoms": "5 Br, bonded to 2 Al", "height_over_those_Å": 1.42, "Bader_charge_e": -0.81, "Löwdin_charge_e": -0.09, "Br–Al": {"length_Å": 2.501, "range_Å": [2.36, 2.62], "ICOHP_eV": -4.18, "ICOBI": 0.54}}, {"atoms": "3 Br, bonded to 1 Al", "height_over_those_Å": 2.13, "Bader_charge_e": -0.79, "Löwdin_charge_e": -0.19, "Br–Al": {"length_Å": 2.294, "range_Å": [2.25, 2.36], "ICOHP_eV": -6.43, "ICOBI": 0.86}}, {"atoms": "1 Br, bonded to 3 Al, with at least one of those over 0.6 Å above it", "height_over_those_Å": 0.26, "Bader_charge_e": -0.9, "Löwdin_charge_e": 0.11, "Br–Al": {"length_Å": 2.488, "range_Å": [2.41, 2.54], "ICOHP_eV": -3.74, "ICOBI": 0.45}}], "lowest_and_highest_added_atom_over_the_starting_top_Å": [-0.42, 4.11], "mean_distance_to_the_nearest_like_added_atom_Å": {"Br": 3.4}, "the_surface's_atoms": [{"atoms": "5 Al, bonded to 1 Br of the added atoms", "rise_Å": 0.05, "Bader_charge_e": [2.47, 2.47], "change_of_Löwdin_charge_e": -0.12, "back_bonds_an_atom": {"before": 3.6, "kept": 3.0, "lost_in_the_exchange": 0.6}, "kept_back_bonds": {"to": "N", "length_Å": [1.857, 1.861], "ICOHP_eV": [-5.92, -5.79], "ICOBI": [0.668, 0.645]}}, {"atoms": "4 Al, bonded to 2 Br of the added atoms", "rise_Å": 0.49, "Bader_charge_e": [2.43, 2.46], "change_of_Löwdin_charge_e": -0.22, "back_bonds_an_atom": {"before": 3.0, "kept": 2.0, "lost_in_the_exchange": 1.0, "new": {"N": 0.5}}, "kept_back_bonds": {"to": "N", "length_Å": [1.816, 1.868], "ICOHP_eV": [-6.29, -5.49], "ICOBI": [0.752, 0.625]}}, {"atoms": "1 lifted Al, bonded to 3 Br of the added atoms", "rise_Å": 2.84, "Bader_charge_e": [2.5, 2.4], "change_of_Löwdin_charge_e": -0.3, "back_bonds_an_atom": {"before": 4.0, "kept": 0.0, "broken": 1.0, "lost_in_the_exchange": 3.0, "new": {"N": 1.0}}}], "broken_back_bonds_in_the_cell": 1}, "levels_eV": {"about": "The edges are the highest filled and lowest empty levels on the mesh, from the vacuum over the top face. The whole slab's are often states of its untreated back, so the upper half's take only levels with a third or more of their weight above about the starting slab's middle, and can jump by 1 eV or more as a level crosses that share. They are a thin slab's, which may be surface states, and aren't the bulk's ionisation energy or electron affinity.", "edges": {"r²SCAN+rVV10": {"before": {"whole_slab": [-5.83, -2.68], "upper_half": [-5.83, -2.68]}, "after": {"whole_slab": [-6.52, -3.68], "upper_half": [-6.52, -2.8]}}, "HSE06": {"before": {"whole_slab": [-6.3, -2.43], "upper_half": [-6.3, -2.43]}, "after": {"whole_slab": [-7.08, -3.53], "upper_half": [-7.08, -2.68]}}}, "rise_of_the_vacuum_level_over_the_held_atoms'_potential": {"r²SCAN+rVV10": 1.12, "RPBE": 1.07, "rev-vdW-DF2": 0.97, "HSE06": 1.22}}, "other_structures": {"others_that_r²SCAN+rVV10_relaxed_to_within_0.01_to_0.2_eV_a_cell": 1, "some_with_other_sites_or_bonds (which needn't be the next lowest)": [{"r²SCAN+rVV10_energy_above_this_one_eV_a_cell": 0.32, "added_atoms": "6 Br bonded to 1 Al; 3 Br bonded to 3 Al. Broken bonds of the surface's own: 0. New ones: 3."}]}, "structure": {"about": "Relaxed in r²SCAN+rVV10, in Cartesian Å, and without its 48 deepest atoms.", "cell": [[10.556, 0.0, 0.0], [-4.685, 8.773, 0.0], [0.0, 0.0, 28.0]], "added": ["Br 3.53 1.35 14.96", "Br 0.43 3.11 13.52", "Br 6.98 1.64 13.51", "Br 3.98 4.18 13.11", "Br 7.50 5.68 13.09", "Br 0.30 7.68 13.02", "Br 1.82 0.09 11.78", "Br 4.73 7.32 11.78", "Br -0.81 1.52 10.44"], "others": ["Al 4.46 1.77 12.94", "Al 0.36 3.57 11.32", "Al 7.47 1.68 11.20", "Al -1.80 6.58 11.05", "N 4.46 1.61 11.05", "Al 6.10 5.20 11.04", "Al 0.52 8.64 10.88", "Al 3.00 4.55 10.85", "N -0.78 4.86 10.77", "N 6.96 3.35 10.77", "N 2.02 6.02 10.74", "N 1.86 3.18 10.18", "Al 2.77 1.52 10.14", "N 6.89 0.26 10.13", "Al 3.05 7.31 10.06", "N 4.62 4.58 9.99", "N -3.18 5.98 9.96", "N -0.53 7.49 9.95", "Al 5.39 2.89 9.94", "Al 0.46 5.90 9.87", "Al -2.30 4.33 9.87", "N 3.00 0.99 8.33", "Al 1.58 3.67 8.26", "Al -3.55 6.66 8.26", "N 3.42 6.85 8.26", "Al 6.64 0.73 8.24", "Al 4.32 5.17 8.23", "Al -0.83 8.05 8.21", "N 5.73 2.37 8.19", "N -4.40 8.26 8.15", "N 0.68 5.31 8.13", "N 8.52 3.81 8.12", "Al -1.17 2.20 8.02", "Al 1.35 0.70 7.38", "Al 4.55 8.05 7.36", "N 3.21 3.89 7.35", "N 0.85 8.26 7.34", "N 0.51 2.41 7.34", "Al 4.08 2.20 7.33", "N 8.27 0.93 7.33", "Al 1.78 6.60 7.32", "N 5.95 5.34 7.32", "Al 6.81 3.67 7.32", "N -1.88 6.80 7.31", "Al -0.98 5.15 7.30"]}, "run_times": ["r²SCAN+rVV10 relaxation of the starting surface in our DFT code, with other functionals' single points (96 atoms): 544 s on 16 vCPUs (Intel Xeon).", "r²SCAN+rVV10 relaxations of a gas in our DFT code, with other functionals' single points, 5 runs (2 to 4 atoms): 55 to 321 s each on 8 vCPUs (AMD EPYC).", "relaxations with the treatment undone, on the learned potential PET-MAD-S (1.6): 131 s on 16 vCPUs (Intel Xeon).", "HSE06 single points in our DFT code, from r²SCAN+rVV10's states (96 atoms): 525 s on 32 vCPUs (AMD EPYC 9755).", "basin hopping on the learned potentials PET-MAD-XS and PET-MAD-S (1.6), 2 runs (102 atoms): 1,666 to 1,917 s each on 16 vCPUs (AMD EPYC, Intel Xeon).", "random changes to structures, with no calculation: 8 s on 4 vCPUs (Intel Xeon).", "relaxations with a learned potential, and not DFT, 3 runs (102 atoms): 1 to 35 s each on one shared H100.", "r²SCAN+rVV10 relaxations of a coverage's candidates in our DFT code, with other functionals' single points (102 atoms): 2,609 s on 16 vCPUs (Intel Xeon).", "r²SCAN+rVV10 relaxations of the surfaces that products leave behind, in our DFT code, with other functionals' single points (98 atoms): 1,032 s on 16 vCPUs (Intel Xeon).", "HSE06 single points in our DFT code, from r²SCAN+rVV10's states (102 atoms): 34 s on one H100."]}